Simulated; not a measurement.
{"formula": "MgZnO2", "space_group": "P3m1", "property": "point defect", "of": {"defect": "Li on Mg's site"}, "method": {"name": "r²SCAN supercell at one k-point, searched from several starting structures in PBEsol, corrected for its size, and set against HSE06's band edges", "program": "VASP 6.6.1, with our DFT code for the band edges and the permittivity, and pydefect 0.10.1 for the correction", "known_error": "Twenty-four acceptors' levels were 0.26 eV from measured ones on average, and mostly too deep, and localised holes were up to 0.8 eV too deep; formation energies were 0.5 eV off for Schottky and Frenkel pairs, nearly all in halides, and a like calculation of neutral oxygen vacancies was 0.8 eV off."}, "notes": ["Charges from +1 to −1 were calculated, in a supercell of 72 atoms whose images lie 9.8 Å apart. There, at one mean-value k-point, away from Γ, VASP relaxed eight defect structures with PBEsol, and then, with r²SCAN, the best at each charge that the defect held. A relaxation stops, often at its first step in the second functional, once it is predicted to gain under 4 meV more in the first or 8 meV in the second, and that gain is counted. One that runs out of steps may have up to 50 meV left. The size correction (after Kumagai and Oba) uses a static permittivity of 7.0 to 7.5 by axis.", "The remaining notes are on the crystal's structure and ground state.", "The gap of an oxide of Zn, Cd, In or tetravalent Sn in r²SCAN is often half the real one."], "caution": "Some of these results are doubtful; see the notes after them.", "structure": {"cell": {"a": 3.261, "c": 5.128}, "sites": [["Mg", "1a", 0, 0, 0], ["Zn", "1b", "1/3", "2/3", 0.4939], ["O", "1a", 0, 0, 0.6131], ["O", "1b", "1/3", "2/3", 0.1078]], "relaxed_in": "r²SCAN", "starting_structure": "a calculated one from the Materials Project"}, "values": {"host_band_gap_eV": 3.54, "stable_charges": [0, -1], "further_charges_may_be_stable": true, "transition_levels": [{"charges": "0/-1", "above_valence_band_eV": 0.96, "below_conduction_band_eV": 2.57, "kind": "hole localised at the defect"}], "formation_energy_with_fermi_level_at_valence_band_top_eV": {"0": 1.46, "-1": 2.42}, "formation_energy_with_fermi_level_in_mid_gap_eV": 0.65, "growth_for_these_energies": {"favours_the_defect": "most", "chemical_potentials_from_elements_at_0_K_eV": {"Li": -2.47, "Mg": -4.85}, "in_equilibrium_with": ["the phases into which the crystal would decompose, in its place", "O₂ gas at 1000 K and 1 bar", "solid ZnO from the Materials Project", "solid Li₁₀Zn₄O₉ from the Materials Project"]}, "unpaired_electrons": {"0": 1, "-1": 0}, "capture_of_a_carrier": {"charge_before": 0, "captures": "electron", "zero_phonon_line_eV": 2.57, "relaxation_energy_eV": 0.78, "mean_phonon_energy_meV": 53, "huang_rhys_factor": 14.7, "classical_barrier_to_nonradiative_capture_eV": 1.04, "emission_peak_if_radiative_eV": 1.79, "emission_width_at_300_K_eV": 0.54}}, "ground_state": {"method": "r²SCAN", "program": "our DFT code", "energy_above_hull_meV_per_atom": 53, "magnetic_order": "none"}, "notes_on_the_results": {"notes": ["Aligned by the mean electrostatic potential, HSE06's valence-band top lies 0.92 eV below r²SCAN's, and its conduction-band bottom 0.30 eV above r²SCAN's, whose gap is 2.31 eV with the supercell's settings. Unless it is said below, a deep level stays put while those edges move, so its depth changes by that edge's shift.", "At the level (0/−1) the hole is localised on a single O (one with 1 Li and 3 Zn neighbours). Its energy is taken from the orbital that it empties, in the distorted cell with that orbital filled, since r²SCAN would spread it out, and moves with the valence-band top from r²SCAN to HSE06. It isn't known whether the defect can turn positive, since no starting structure put a second hole into the first one's distortion.", "At a charge of −1, it has 4 O at 1.97 to 2.01 Å, where Mg had 4 O at 1.97 Å. At a charge of 0 the defect has the localised hole. 64% of its orbital is on one O. The O's 3 bonds to Zn, of 1.94 Å, lengthen by 0.05 Å, and its bond to Li, of 2.01 Å, lengthens by 0.42 Å. The O moves 0.20 Å relative to those neighbours.", "These energies put the crystal 53 meV per atom above its competing phases of other formulas, so it is taken as level with them, which narrows the chemical potentials' range or fixes them.", "At a charge of 0 the defect can capture an electron from the conduction-band bottom, which frees 2.57 eV. The atoms then move, by 1.7 amu^½ Å in mass-weighted distance, and give 0.78 eV to phonons, so the emission peaks at 1.79 eV. Of that relaxation, 0.29 eV is the correction for the cell's size, mostly for the ions' polarisation beyond it. The motion and its forces are only those within the cell. By the forces that set off that motion, the phonons' mean energy is 53 meV, and so the Huang–Rhys factor is 15. That makes the band 0.48 eV wide at half its height in the cold, and 0.54 eV at 300 K. The two states' parabolas cross 1.0 eV up, which is the classical barrier to capture without light. Any error in HSE06's gap passes into these energies. Stiff modes rule the phonons' mean energy, so the Huang–Rhys factor is a lower bound. In our tests in GaN, this method's emission peaks were 0.15 to 0.9 eV too low.", "Whether the perfect crystal traps a hole as deeply isn't known.", "With the Fermi level at the valence-band top, the formation energy is 2.80 eV at a charge of +1. By these runs that charge is never stable, and in a larger cell the defect may not keep it.", "O₂ is taken as no richer than at 1000 K and 1 bar, and all else is at 0 K. With the Fermi level less than 1.12 eV below the conduction-band bottom its energy is below zero, so it would form until it had pushed the Fermi level back. No growth is in equilibrium with so unstable a crystal. Its own atoms' chemical potentials are on average 0.05 eV higher than those that are used, and one element's may be several times that, which would shift the formation energies, but not the levels.", "Only the nearest neighbours are listed, so longer bonds may be left out. HSE06 often makes so wide a gap too narrow, by a few tenths of an eV or, in the widest, by over 2 eV, so levels may lie further from one edge or both than is given, and one just inside the true gap may be missed. The edges' error also passes into the formation energies of charged states, and of those with a shallow or localised carrier.", "Another form of this crystal is 3 meV per atom lower, so this one may be unstable to a distortion that this supercell can't hold."]}, "run_times": {"this_property": ["Our DFT code, r²SCAN single point (4 atoms, 240 k-points): 5 s on 4 vCPUs (AMD EPYC).", "Our DFT code, HSE06 single point (4 atoms, 240 k-points): 8 s on 16 vCPUs (AMD EPYC).", "Our DFT code, r²SCAN single point with band energies (4 atoms, 450 k-points, bands at 4 k-points): 6 s on 4 vCPUs (AMD EPYC).", "Our DFT code, r²SCAN DFPT Γ-point phonons, permittivity and Born charges with their ground state (4 atoms, 384 k-points, further k-points of its own for the field's response): 30 s on 4 vCPUs (Intel Xeon Platinum 8488C).", "pydefect, finite-size charge corrections, 11 runs: 2 to 3 s each on 4 vCPUs, summing to 25 s.", "Its runs, timed or not, include those on the perfect crystal, and any on an element, but not those behind its hull of competing phases."]}}